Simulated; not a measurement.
{"formula": "PON", "space_group": "Cc", "property": "Bader charges", "method": {"name": "r²SCAN, with Bader's analysis of the density", "program": "our DFT code", "known_error": "In our tests on over 100 crystals, our DFT code's and VASP's mean charges of an element differed by 0.01 e in the median, and by about 0.3 e at most, in perchlorates, where our DFT code's match a calculation with all the electrons."}, "notes": ["A Bader charge is not an oxidation state: in a salt it's usually smaller, and in an alloy it also counts how the atoms share the space.", "Our own script averages the atoms' charges, and gives any maximum of the density on a bond between two like atoms of a non-metal or metalloid to those atoms.", "The remaining notes are on the crystal's structure and ground state.", "The gap in r²SCAN is typically 20 to 30% too narrow, by our tests."], "values": {"mean_charges_e": {"P": 3.82, "O": -1.6, "N": -2.21}, "mean_basin_volumes_Å3": {"P": 3.0, "O": 14.3, "N": 17.3}}, "structure": {"cell": {"a": 13.091, "b": 4.761, "c": 8.366, "beta": 127.1}, "sites": [["P", "4a", 0, 0.0542, 0], ["P", "4a", 0.1648, 0.2301, 0.4216], ["P", "4a", 0.3358, 0.2571, 0.0776], ["O", "4a", 0.1024, 0.1751, 0.5358], ["O", "4a", 0.2148, 0.4576, 0.9992], ["O", "4a", 0.3859, 0.3584, 0.9549], ["N", "4a", 0.0589, 0.2383, 0.1901], ["N", "4a", 0.2839, 0.0443, 0.5039], ["N", "4a", 0.4456, 0.2821, 0.3043]], "relaxed_in": "r²SCAN", "starting_structure": "a calculated one from the Alexandria database"}, "ground_state": {"method": "r²SCAN", "program": "our DFT code", "energy_above_hull_meV_per_atom": 24, "magnetic_order": "none"}, "notes_on_the_results": {"notes": ["The remaining notes are on the crystal's structure and ground state.", "The crystal lies 24 meV per atom above another structure of this formula, one from the Materials Project in space group I2_12_12_1."]}, "run_times": {"this_property": ["Our DFT code, r²SCAN single point with Bader charges (18 atoms, 192 k-points): 23 s on 16 vCPUs (Intel Xeon)."]}}